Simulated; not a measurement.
{"formula": "C20H40CuN6O6", "space_group": "P-1", "property": "electric field gradients and quadrupole couplings", "method": {"name": "r²SCAN+rVV10", "program": "dft", "known_error": "In our tests on 74 crystals, none a known magnet or with a U, 83 quadrupole couplings lay typically 10% from the measured ones, but small ones can be far off, and in four salts with nearly degenerate d orbitals Fe's Mössbauer splittings were mostly 1.6 to 3 times too large."}, "notes": ["The gradients are for atoms at rest. Vzz is the tensor's principal value of largest size. A coupling is the size of eQVzz/h, for the isotope's tabulated quadrupole moment Q (Stone, IAEA, INDC(NDS)-0833, 2021). A site's number counts its element's sites in the structure's order.", "The gradients are those of the magnetic state, whose order, uneven filling of the orbitals or slight distortion can give a site a gradient or an asymmetry that the structure's symmetry forbids. Where it makes a site's atoms differ, the largest is given. An NQR line leaves out the hyperfine field of that order, which would split it.", "Our tests had no ²H, and no ¹⁴N in a molecule. Where water or a CH₃, NH₃ or NH₄ group turns, a measured coupling is an average, and can be far smaller.", "The remaining notes are on the crystal's structure and ground state.", "r²SCAN binds monovalent Cu in oxides too weakly against divalent Cu and the metal, by about 0.1 eV for each Cu atom in our test against measurement. So it makes Cu₂O unstable against CuO and Cu, though the real one is stable.", "Without a U, the gap in r²SCAN+rVV10 of a compound with moments on an open d shell can be several times too narrow.", "r²SCAN+rVV10 can choose the wrong magnetic order, or give one to a crystal that really has none."], "caution": "Some of these results are doubtful; see the notes after them.", "structure": {"cell": {"a": 8.209, "b": 8.567, "c": 9.06, "alpha": 67.94, "beta": 69.28, "gamma": 75.88}, "sites": [["N", "2i", 0.0579, 0.0234, 0.7578], ["N", "2i", 0.1863, 0.7912, 0.0091], ["N", "2i", 0.3352, 0.1614, 0.0077], ["H", "2i", 0.0419, 0.0318, 0.2393], ["H", "2i", 0.0243, 0.4317, 0.3047], ["H", "2i", 0.0986, 0.4603, 0.0912], ["H", "2i", 0.0807, 0.3991, 0.8312], ["H", "2i", 0.0868, 0.198, 0.5151], ["H", "2i", 0.1104, 0.6914, 0.8688], ["H", "2i", 0.1383, 0.5884, 0.4198], ["H", "2i", 0.1541, 0.257, 0.6492], ["H", "2i", 0.1587, 0.8288, 0.5533], ["H", "2i", 0.2287, 0.7772, 0.2925], ["H", "2i", 0.2746, 1.0063, 0.4448], ["H", "2i", 0.2941, 0.8422, 0.9945], ["H", "2i", 0.3035, 0.5683, 0.1521], ["H", "2i", 0.3294, 0.9819, 0.7084], ["H", "2i", 0.3306, 0.5336, 0.6593], ["H", "2i", 0.3841, 0.5076, 0.9204], ["H", "2i", 0.4445, 0.4831, 0.369], ["H", "2i", 0.4704, 0.7534, 0.3922], ["H", "2i", 0.4545, 0.1695, 0.4925], ["H", "2i", 0.4992, 0.686, 0.8186], ["Cu", "1a", 0, 0, 0], ["C", "2i", 0.0454, 0.5282, 0.182], ["C", "2i", 0.0528, 0.1989, 0.6433], ["C", "2i", 0.1281, 0.7016, 0.3127], ["C", "2i", 0.1728, 0.6417, 0.1625], ["C", "2i", 0.2223, 0.7491, 0.8552], ["C", "2i", 0.2272, 0.9165, 0.7133], ["C", "2i", 0.2673, 0.8868, 0.5475], ["C", "2i", 0.392, 0.6292, 0.8202], ["C", "2i", 0.4318, 0.6006, 0.6538], ["C", "2i", 0.4392, 0.7695, 0.5138], ["O", "2i", 0.2627, 0.1369, 0.1606], ["O", "2i", 0.2519, 0.1517, 0.9188], ["O", "2i", 0.4884, 0.1973, 0.9418]], "relaxed_in": "r²SCAN+rVV10", "starting_structure": "a measured one from the Crystallography Open Database"}, "values": {"sites": {"N1": {"Vzz_1e21_V_per_m2": -6.61, "asymmetry": 0.32, "isotope": "14N", "quadrupole_coupling_size_MHz": 3.27, "highest_NQR_line_MHz": 2.71}, "N2": {"Vzz_1e21_V_per_m2": -6.33, "asymmetry": 0.38, "isotope": "14N", "quadrupole_coupling_size_MHz": 3.13, "highest_NQR_line_MHz": 2.64}, "N3": {"Vzz_1e21_V_per_m2": -0.28, "asymmetry": 0.86, "isotope": "14N", "quadrupole_coupling_size_MHz": 0.138, "highest_NQR_line_MHz": 0.133}, "H1": {"Vzz_1e21_V_per_m2": 2.9, "asymmetry": 0.13, "isotope": "2H", "quadrupole_coupling_size_MHz": 0.2, "highest_NQR_line_MHz": 0.157}, "H2": {"Vzz_1e21_V_per_m2": 2.85, "asymmetry": 0.04, "isotope": "2H", "quadrupole_coupling_size_MHz": 0.197, "highest_NQR_line_MHz": 0.149}, "H3": {"Vzz_1e21_V_per_m2": 2.82, "asymmetry": 0.04, "isotope": "2H", "quadrupole_coupling_size_MHz": 0.195, "highest_NQR_line_MHz": 0.148}, "H4": {"Vzz_1e21_V_per_m2": 2.7, "asymmetry": 0.02, "isotope": "2H", "quadrupole_coupling_size_MHz": 0.186, "highest_NQR_line_MHz": 0.141}, "H5": {"Vzz_1e21_V_per_m2": 2.64, "asymmetry": 0.06, "isotope": "2H", "quadrupole_coupling_size_MHz": 0.182, "highest_NQR_line_MHz": 0.14}, "H6": {"Vzz_1e21_V_per_m2": 2.62, "asymmetry": 0.04, "isotope": "2H", "quadrupole_coupling_size_MHz": 0.181, "highest_NQR_line_MHz": 0.138}, "H7": {"Vzz_1e21_V_per_m2": 2.74, "asymmetry": 0.04, "isotope": "2H", "quadrupole_coupling_size_MHz": 0.189, "highest_NQR_line_MHz": 0.144}, "H8": {"Vzz_1e21_V_per_m2": 2.66, "asymmetry": 0.05, "isotope": "2H", "quadrupole_coupling_size_MHz": 0.184, "highest_NQR_line_MHz": 0.14}, "H9": {"Vzz_1e21_V_per_m2": 2.7, "asymmetry": 0.02, "isotope": "2H", "quadrupole_coupling_size_MHz": 0.187, "highest_NQR_line_MHz": 0.141}, "H10": {"Vzz_1e21_V_per_m2": 2.63, "asymmetry": 0.02, "isotope": "2H", "quadrupole_coupling_size_MHz": 0.181, "highest_NQR_line_MHz": 0.137}, "H11": {"Vzz_1e21_V_per_m2": 2.71, "asymmetry": 0.01, "isotope": "2H", "quadrupole_coupling_size_MHz": 0.187, "highest_NQR_line_MHz": 0.141}, "H12": {"Vzz_1e21_V_per_m2": 3.03, "asymmetry": 0.13, "isotope": "2H", "quadrupole_coupling_size_MHz": 0.209, "highest_NQR_line_MHz": 0.164}, "H13": {"Vzz_1e21_V_per_m2": 2.62, "asymmetry": 0.04, "isotope": "2H", "quadrupole_coupling_size_MHz": 0.181, "highest_NQR_line_MHz": 0.138}, "H14": {"Vzz_1e21_V_per_m2": 2.55, "asymmetry": 0.03, "isotope": "2H", "quadrupole_coupling_size_MHz": 0.176, "highest_NQR_line_MHz": 0.134}, "H15": {"Vzz_1e21_V_per_m2": 2.72, "asymmetry": 0.02, "isotope": "2H", "quadrupole_coupling_size_MHz": 0.188, "highest_NQR_line_MHz": 0.142}, "H16": {"Vzz_1e21_V_per_m2": 2.73, "asymmetry": 0.02, "isotope": "2H", "quadrupole_coupling_size_MHz": 0.189, "highest_NQR_line_MHz": 0.142}, "H17": {"Vzz_1e21_V_per_m2": 2.79, "asymmetry": 0.02, "isotope": "2H", "quadrupole_coupling_size_MHz": 0.193, "highest_NQR_line_MHz": 0.145}, "H18": {"Vzz_1e21_V_per_m2": 2.68, "asymmetry": 0.02, "isotope": "2H", "quadrupole_coupling_size_MHz": 0.185, "highest_NQR_line_MHz": 0.14}, "H19": {"Vzz_1e21_V_per_m2": 2.73, "asymmetry": 0.02, "isotope": "2H", "quadrupole_coupling_size_MHz": 0.189, "highest_NQR_line_MHz": 0.143}, "H20": {"Vzz_1e21_V_per_m2": 2.6, "asymmetry": 0.03, "isotope": "2H", "quadrupole_coupling_size_MHz": 0.18, "highest_NQR_line_MHz": 0.136}, "Cu": {"Vzz_1e21_V_per_m2": -7.93, "asymmetry": 0.13, "Vzz_axis": "at 89° to its shortest bond (to N)", "isotope": "63Cu", "quadrupole_coupling_size_MHz": 42.2, "highest_NQR_line_MHz": 21.1}, "C1": {"Vzz_1e21_V_per_m2": 0.63, "asymmetry": 0.7}, "C2": {"Vzz_1e21_V_per_m2": 2.65, "asymmetry": 0.23}, "C3": {"Vzz_1e21_V_per_m2": -0.65, "asymmetry": 0.7}, "C4": {"Vzz_1e21_V_per_m2": 2.59, "asymmetry": 0.31}, "C5": {"Vzz_1e21_V_per_m2": 2.54, "asymmetry": 0.1}, "C6": {"Vzz_1e21_V_per_m2": 2.68, "asymmetry": 0.12}, "C7": {"Vzz_1e21_V_per_m2": -0.69, "asymmetry": 0.65}, "C8": {"Vzz_1e21_V_per_m2": 0.61, "asymmetry": 0.92}, "C9": {"Vzz_1e21_V_per_m2": 0.39, "asymmetry": 0.97}, "C10": {"Vzz_1e21_V_per_m2": -0.69, "asymmetry": 0.66}, "O1": {"Vzz_1e21_V_per_m2": 21.6, "asymmetry": 0.83, "isotope": "17O", "quadrupole_coupling_size_MHz": 13.4, "highest_NQR_line_MHz": 3.64}, "O2": {"Vzz_1e21_V_per_m2": 21.9, "asymmetry": 0.79, "isotope": "17O", "quadrupole_coupling_size_MHz": 13.5, "highest_NQR_line_MHz": 3.7}, "O3": {"Vzz_1e21_V_per_m2": 21.4, "asymmetry": 0.9, "isotope": "17O", "quadrupole_coupling_size_MHz": 13.2, "highest_NQR_line_MHz": 3.56}}}, "ground_state": {"method": "r²SCAN+rVV10", "program": "dft", "energy_above_hull_meV_per_atom": 215, "magnetic_order": "ferromagnetic", "kind_of_order_is_decided_in_this_method": false}, "notes_on_the_results": {"notes": ["By Löwdin's projections, Cu's d orbitals hold 9.40 electrons, and dxy + dx²−y² − (dxz + dyz)/2 − dz² is −0.52, with z along the axis of Vzz. These counts move charge from anions to cations, so they compare only between sites with like neighbours, and to about 0.03 electron. A positive imbalance makes Vzz more positive, but uneven p orbitals, which aren't counted, often outweigh it.", "Where the asymmetry is near 1, Vzz's sign and axis say little.", "The remaining notes are on the crystal's structure and ground state.", "The magnetic order is undecided, since the lowest states are too close to rank with confidence. The spins lie 8.2 Å or more apart and hardly couple, so they would be paramagnetic at all but the lowest temperatures."]}, "run_times": {"this_property": ["r²SCAN+rVV10 single point with electric field gradients (73 atoms, 80 k-points, spin-polarised): 2.0 min on 16 vCPUs (Intel Xeon).", "r²SCAN+rVV10 single point (73 atoms, 80 k-points, spin-polarised): 2.0 min on 16 vCPUs (AMD EPYC).", "Together these used 64 vCPU-minutes."]}}